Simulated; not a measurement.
{"material": "amorphous Ge₃₂Si₁₈Te₅₀", "family": "selector and phase-change alloys", "design": {"base": "Te", "second": "Si", "second_percent": 18, "third": "Ge", "third_percent": 32, "fourth": null, "fourth_percent": 0}, "nominal_atomic_percent": {"Ge": 32.0, "Si": 18.0, "Te": 50.0}, "method": "One cell of this glass, which learned potentials quenched from the melt and DFT then relaxed. One cell's values scatter about the glass's. The melts were cooled under a load, which was chosen to bring six trial glasses near their measured densities. So fast a quench leaves more disorder than a real glass has, and the composition may really crystallise or unmix. VASP then calculated the cells in r²SCAN+rVV10 at one k-point, without spin. A cell counts as relaxed if no force is over 0.15 eV/Å. A learned potential proposes how the ions follow a strain or a field, and directions in which it slides are pinned. That can leave one cell's modulus a fifth too high. The moduli are Voigt's averages, an upper bound. Neighbours are counted within 0.4 Å of the sum of their covalent radii but not across four-membered rings, and their means are over the atoms. The mean bond length averages each kind of bond's median. The formation energy is from the elements' crystals and molecules, whose runs had their own cutoff and k-meshes, with no correction. The electrons' responses are plain r²SCAN's. The spectrum is of independent electrons on a finer mesh, with the empty bands raised by HSE06's shift. Tauc's line is fitted where α is 100,000 to 400,000 per cm. The index is at 1550 nm, from that spectrum alone. The index leaves out the defects' absorption, below the Tauc gap or under 0.25 eV in r²SCAN. A nearly gapless cell's index can be a fifth from the others'.", "check_against_measurements": {"summary": "Against measurements on chalcogenide films and glasses, this method's mean error, and its root-mean-square error in a change, were: density 3% low and 4% (32 cases, and 1 with no value); Young's modulus 14% low and 20% (32 cases); index 7% high and 11% (18 cases); dielectric constant κ 4% high and 24% (8 cases, and 2 with no value); Tauc gap 22% low and 29% (27 cases). Over amorphous materials of all sorts, they were 1% high and 2% for 50 bond lengths, and 1% high and 13% for 53 coordination numbers. Between like materials the Tauc gap did no better than predicting no change. There were too few cases to judge dielectric constant κ. No formation energy or thermal conductivity was compared.", "properties": {"density": {"bar": "met", "least_change_taken_as_resolved": "10%"}, "Young's modulus": {"bar": "missed, with an error in a change of 20%, against a bar of 13% and 44% for predicting no change", "least_change_taken_as_resolved": "22%"}, "refractive index": {"bar": "missed, with an error in a change of 11%, against a bar of 3.5% and 22% for predicting no change", "least_change_taken_as_resolved": "13%"}, "mean bond length": {"bar": "missed, with an error in a change of 2.7% among films, against a bar of 2% and 22% for predicting no change", "least_change_taken_as_resolved": "4%"}, "mean coordination number": {"bar": "missed, with an error in a change of 13% (15% among films), against a bar of 10% and 69% for predicting no change", "least_change_taken_as_resolved": "17%"}}, "failed": {"Tauc gap, between like materials": "an error in a change of 29%, against a bar of 9% and 24% for predicting no change"}}, "atoms_in_the_cell": {"Ge": 32, "Si": 18, "Te": 50}, "density_g_per_cm3": 4.936, "youngs_modulus_gpa": 27.792, "mean_coordination": 3.0, "mean_bond_length_angstrom": 2.606, "formation_energy_ev_per_atom": 0.067, "bulk_modulus_gpa": 20.582, "shear_modulus_gpa": 10.899, "failures": [], "structure_from_the_learned_potential": {"cubic_cell_side_angstrom": 14.617, "positions_angstrom": {"Ge": [[12.183, 5.615, 5.765], [1.457, 4.49, 7.592], [7.364, 3.98, 0.287], [2.111, 2.085, 12.97], [8.797, 2.092, 6.691], [0.979, 6.732, 4.069], [7.2, 2.534, 2.336], [12.041, 13.405, 5.805], [0.527, 6.648, 1.664], [4.316, 2.534, 9.672], [13.691, 10.239, 3.432], [4.873, 1.624, 2.695], [7.741, 12.977, 7.223], [10.897, 0.699, 6.885], [10.604, 5.582, 3.733], [11.258, 11.527, 11.185], [13.315, 3.667, 13.543], [4.491, 7.256, 13.345], [11.868, 7.865, 1.041], [7.748, 10.025, 12.975], [12.809, 14.616, 13.395], [1.827, 13.322, 11.309], [5.418, 13.603, 13.356], [0.204, 6.847, 8.139], [4.444, 2.651, 5.919], [2.361, 5.635, 0.245], [3.791, 8.922, 4.483], [2.056, 10.072, 5.836], [9.985, 2.093, 10.342], [8.427, 3.146, 4.466], [10.041, 9.48, 12.106], [4.5, 12.679, 3.031]], "Si": [[0.141, 12.394, 3.245], [10.428, 11.823, 5.049], [11.35, 10.746, 3.147], [5.585, 7.245, 0.917], [5.073, 10.647, 11.15], [8.781, 2.977, 13.265], [3.327, 6.591, 4.499], [6.91, 7.659, 10.257], [13.268, 12.426, 14.245], [5.676, 9.369, 1.879], [4.546, 10.355, 8.887], [11.884, 4.385, 7.869], [5.919, 8.713, 12.086], [2.296, 10.247, 8.258], [11.241, 11.385, 8.674], [9.851, 1.274, 14.375], [0.116, 8.785, 5.049], [4.712, 5.108, 12.235]], "Te": [[2.167, 12.56, 4.783], [14.581, 4.551, 5.151], [9.375, 4.133, 8.326], [6.99, 11.16, 0.667], [11.071, 11.947, 0.866], [9.402, 8.023, 10.012], [13.694, 11.013, 12.196], [10.091, 8.591, 2.858], [7.91, 6.509, 0.301], [3.449, 11.599, 12.854], [13.446, 12.165, 7.622], [6.014, 8.526, 8.025], [12.784, 5.46, 1.569], [0.668, 9.011, 9.679], [12.898, 2.068, 7.906], [6.928, 0.897, 7.985], [6.561, 5.148, 10.5], [1.995, 7.787, 13.052], [14.268, 1.446, 11.754], [2.79, 2.746, 3.765], [12.879, 8.1, 6.668], [7.517, 1.719, 11.51], [8.489, 13.36, 4.659], [4.997, 3.332, 14.012], [3.822, 5.542, 6.73], [14.234, 9.16, 1.092], [10.542, 4.19, 12.024], [12.994, 5.68, 9.734], [5.372, 0.072, 4.707], [10.377, 14.277, 12.475], [4.93, 12.602, 7.8], [4.542, 5.519, 2.53], [9.899, 13.621, 8.779], [3.819, 14.51, 1.02], [11.33, 7.505, 13.193], [6.333, 9.551, 4.329], [8.096, 5.66, 4.874], [12.218, 1.758, 0.678], [9.8, 10.158, 6.855], [8.203, 0.299, 1.381], [0.944, 3.291, 0.577], [2.073, 12.77, 8.608], [7.253, 11.959, 11.214], [2.544, 4.228, 11.128], [10.957, 2.859, 3.947], [0.834, 12.796, 0.835], [2.602, 1.771, 7.678], [3.131, 9.621, 2.008], [13.362, 14.397, 3.82], [4.055, 0.248, 11.21]]}}, "structure_relaxed_by_dft": {"cubic_cell_side_angstrom": 14.579, "positions_angstrom": {"Ge": [[12.062, 5.553, 5.61], [1.432, 4.397, 7.58], [7.344, 3.999, 0.285], [2.112, 2.215, 12.823], [8.609, 2.022, 6.584], [0.963, 6.65, 4.093], [7.095, 2.535, 2.306], [11.917, 13.344, 5.603], [0.51, 6.657, 1.661], [4.258, 2.691, 9.624], [13.631, 10.149, 3.472], [4.79, 1.587, 2.599], [7.594, 12.852, 7.166], [10.713, 0.615, 6.705], [10.473, 5.589, 3.577], [11.406, 11.505, 11.082], [13.273, 3.81, 13.463], [4.728, 7.452, 13.402], [11.859, 7.862, 0.826], [8.121, 10.235, 13.244], [12.943, 0.093, 13.365], [1.949, 13.368, 11.522], [5.664, 13.809, 13.108], [0.179, 6.788, 8.043], [4.329, 2.445, 5.853], [2.369, 5.8, 0.189], [3.75, 8.808, 4.837], [1.908, 9.892, 6.128], [10.069, 2.007, 10.35], [8.284, 3.196, 4.407], [10.056, 9.468, 11.812], [4.154, 12.693, 2.415]], "Si": [[0.167, 12.282, 3.401], [10.313, 11.712, 4.947], [11.315, 10.666, 3.075], [5.686, 7.344, 1.073], [5.266, 10.568, 11.254], [8.781, 2.96, 13.25], [3.332, 6.491, 4.547], [7.06, 7.662, 10.317], [13.409, 12.476, 14.256], [5.591, 9.452, 2.155], [4.461, 10.166, 9.075], [11.758, 4.25, 7.683], [6.365, 8.8, 12.255], [2.169, 10.048, 8.556], [11.245, 11.432, 8.593], [9.884, 1.289, 14.366], [0.024, 8.667, 5.112], [4.758, 5.292, 12.262]], "Te": [[2.014, 12.331, 5.118], [14.49, 4.459, 5.116], [9.271, 4.001, 8.253], [6.419, 11.588, 1.166], [11.15, 11.949, 0.833], [9.502, 7.877, 9.758], [13.862, 11.021, 12.228], [9.982, 8.587, 2.588], [7.985, 6.51, 0.346], [3.701, 11.72, 12.903], [13.374, 12.192, 7.439], [5.867, 8.337, 8.145], [12.711, 5.448, 1.5], [0.503, 8.702, 9.861], [12.758, 1.927, 7.691], [6.701, 0.821, 7.855], [6.688, 5.171, 10.64], [2.255, 8.165, 13.136], [14.229, 1.583, 11.605], [2.689, 2.692, 3.703], [12.707, 8.0, 6.675], [7.567, 1.685, 11.472], [8.34, 13.225, 4.58], [4.994, 3.405, 13.915], [3.895, 5.261, 6.669], [14.222, 9.148, 1.093], [10.495, 4.212, 11.964], [13.032, 5.368, 9.574], [5.17, 14.362, 4.436], [10.483, 14.23, 12.482], [4.782, 12.392, 7.881], [4.492, 5.504, 2.485], [9.754, 13.607, 8.699], [3.866, 0.23, 0.57], [11.547, 7.559, 12.885], [6.262, 9.485, 4.62], [8.012, 5.729, 4.834], [12.258, 1.849, 0.647], [9.7, 10.132, 6.845], [8.224, 0.319, 1.407], [0.961, 3.355, 0.479], [1.962, 12.587, 8.868], [7.383, 11.949, 11.164], [2.555, 4.492, 11.108], [10.784, 2.842, 3.771], [0.992, 12.663, 1.006], [2.472, 1.71, 7.735], [3.033, 9.463, 2.39], [13.355, 14.349, 3.712], [4.184, 0.31, 10.976]]}}, "run_times": ["melt and quench on a learned NEP in LAMMPS, and an anneal on PET-MAD-S 1.6, 6 runs (100 atoms): 1,030 to 1,417 s each on 4 vCPUs (AMD EPYC).", "r²SCAN+rVV10 relaxation in VASP, 6 runs (100 atoms): 478 to 1,550 s each on 16 vCPUs (AMD EPYC, Intel Xeon).", "r²SCAN response to a field in VASP, 4 runs (100 atoms): 1,696 to 3,803 s each on 16 vCPUs (AMD EPYC).", "r²SCAN+rVV10 force constants in VASP, 3 runs (100 atoms): 576 to 745 s each on 16 vCPUs (AMD EPYC).", "r²SCAN+rVV10 elastic constants in VASP, 6 runs (100 atoms): 666 to 1,957 s each on 16 vCPUs (AMD EPYC, Intel Xeon).", "HSE06 levels in VASP, 4 runs (100 atoms): 152 to 185 s each on 16 vCPUs (AMD EPYC).", "r²SCAN optical spectrum in VASP, 4 runs (100 atoms): 386 to 479 s each on 16 vCPUs (AMD EPYC).", "r²SCAN+rVV10 force constants in VASP, with no result: 339 s on 16 vCPUs (AMD EPYC)."]}